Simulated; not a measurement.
{"material": "amorphous SiO₂/largely crystalline HfO₂ with an oxide layer of 75% Lu and 25% Rb", "family": "dipole layers between amorphous silica and largely crystalline hafnia", "design": {"dopant": "Rb", "codopant": "Lu", "share": 75}, "added_cations_1e14_per_cm2": {"Lu": 5.44, "Rb": 1.81}, "method": "Learned potentials made this structure. NEP89 quenched the two films, and PET-MAD relaxed them, and then, with every mass set to 25 u, melted the middle of the stack at 5000 K, held it at 3200 K for 4.5 ps, cooled it to 1400 K in 9 ps and then to 100 K, and relaxed it. r²SCAN at 500 eV (PAW, Γ point, dipole correction) then relaxed it for up to 12 steps, towards 0.12 eV/Å. Atoms tagged 0 stayed where the potentials put them, and those tagged 2 moved as one body. The undoped stacks' and crystalline oxides' values were calculated beforehand in the DFT code, with the same PAW files. A threshold shift is the vacuum step of a blank, which is the same stack with a layer of HfO₂, less this stack's.", "check_against_measurements": "This method missed its check: for six elements, differences between mean shifts were 0.32 V off, where 0.25 was allowed and predicting no change gives 0.44. That supports a large change's direction, and not its size. The other quantities are unchecked. No measured shift was compared for Lu. No measured shift was compared for Rb.", "limits": "There is no silicon channel, gate metal or fixed charge, and the layer was put at the interface by hand. The potentials have no explicit long-range electrostatics. PET-MAD's energies favour large dipoles more than r²SCAN's do, so it probably exaggerates differences between layers. The slab's free faces can set its gap. The melt's height is fixed by an assumed volume for each oxide, which the added thickness mostly repeats.", "note": "This is one small glass. Its step scatters from glass to glass by 0.6 to 1.2 V, depending on the layer, so only the mean of many is a prediction. A state's shares are as the DFT code divides it among the atoms, and another division would give other shares.", "zero_of_the_shifts": "The blank only adds HfO₂ to HfO₂, which should shift nothing, yet its vacuum step lies 0.26 ± 0.05 V from that of the stack with no layer, for an unknown cause. So the zero of these shifts is unsure by about that much, and those from the blank were mostly more negative than the measured ones.", "threshold_shift_of_all_cells_V": {"mean": -0.663, "standard_error": 0.092, "cells": 127, "mean_from_the_stack_with_no_layer": -0.401}, "r2SCAN": {"vacuum_step_hafnia_less_silica_eV": -2.765, "slab_gap_eV": 3.246, "highest_filled_state_shares": {"O": 0.89, "Si": 0.02, "Hf": 0.0, "Lu": 0.09, "Rb": 0.0}, "lowest_empty_state_shares": {"O": 0.39, "Si": 0.0, "Hf": 0.61, "Lu": 0.0, "Rb": 0.0}, "threshold_shift_V": 0.821, "largest_force_left_eV_per_angstrom": 0.063, "dopants": {"Lu": {"effective_coordination_number": 5.37, "oxygen_bond_angstrom": 2.198, "share_of_its_oxygens_on_Si": 0.57, "share_of_its_oxygens_on_Hf": 0.43}, "Rb": {"effective_coordination_number": 5.29, "oxygen_bond_angstrom": 2.936, "share_of_its_oxygens_on_Si": 0.75, "share_of_its_oxygens_on_Hf": 0.25}}, "Si_O_Si_bridges": 42, "oxygens_on_one_Si": 12, "O_O_bonds": 0}, "structure_from_the_learned_potentials": {"cell_angstrom": [10.5, 10.5, 29.0], "elements": "O O O O O Si Si O Si Si Si Si O O O O O O Si O O O Si O Si Si O Si Si O O O O O O Si O O O O Si O O O O Si Si Si O O O Si Si Si O O O O O O O Si O O O Si O O Si Si O O Hf Hf O Hf Hf O Hf O O O O O Hf O O O O Hf O O Hf Hf Hf Hf Hf O Hf O O Hf Hf O O O O O O O O Hf O O Hf O Hf O O O O O Hf O O Hf O O O O O Hf O O O O Hf O Hf O O O Hf O Lu Lu O O Rb Lu Rb O Lu Lu O O O O O Lu O O", "tags": "111000101010110100111100010011000101110011101011010100111101110001110000212121122211121111122121111122212111222222222221211111122122211121121222111111111111111111", "positions_angstrom": [[7.55, 0.932, 9.569], [1.445, 7.707, 9.822], [10.302, 8.861, 12.484], [3.056, 2.138, 5.225], [9.836, 2.84, 7.517], [6.588, 8.017, 8.474], [10.198, 7.234, 12.634], [6.633, 6.939, 7.27], [2.894, 8.255, 9.341], [5.746, 5.693, 6.782], [8.687, 3.95, 12.457], [9.728, 3.36, 5.963], [9.042, 9.513, 10.396], [5.601, 1.655, 20.085], [7.892, 8.933, 8.32], [9.632, 3.433, 11.229], [4.562, 0.267, 6.392], [6.863, 2.815, 7.458], [8.612, 5.825, 14.542], [9.55, 4.808, 13.587], [6.566, 1.722, 11.937], [6.492, 7.258, 9.852], [1.737, 2.535, 6.058], [1.404, 1.349, 7.134], [3.181, 6.99, 6.638], [0.936, 6.162, 10.011], [0.522, 5.616, 8.467], [4.098, 9.515, 7.259], [9.361, 9.981, 11.876], [4.131, 10.465, 12.771], [2.936, 9.624, 8.41], [5.341, 8.984, 8.148], [10.031, 4.957, 6.088], [10.07, 0.894, 11.822], [1.696, 6.51, 6.236], [0.166, 2.197, 11.115], [3.688, 8.566, 10.716], [4.18, 5.952, 11.996], [3.284, 7.019, 8.272], [5.412, 4.876, 8.143], [7.526, 1.293, 13.21], [0.56, 1.83, 9.608], [7.416, 4.772, 12.033], [1.871, 3.975, 6.827], [3.913, 3.339, 11.909], [6.883, 3.196, 5.863], [3.156, 4.759, 11.87], [1.792, 2.94, 13.555], [3.531, 8.483, 6.136], [2.205, 4.526, 13.302], [0.426, 2.668, 5.102], [4.73, 9.467, 11.644], [5.512, 3.273, 8.258], [0.095, 1.511, 8.09], [10.263, 6.429, 11.187], [8.688, 7.091, 13.436], [2.017, 5.122, 10.688], [0.92, 6.977, 13.623], [6.562, 4.777, 5.733], [5.326, 10.498, 10.482], [8.139, 10.322, 12.907], [8.463, 10.2, 9.056], [9.449, 0.382, 7.992], [4.343, 6.039, 6.058], [8.344, 2.953, 5.255], [6.218, 1.308, 10.38], [5.585, 2.639, 9.731], [7.227, 5.208, 15.019], [0.892, 5.282, 6.928], [4.426, 1.811, 6.016], [4.299, 2.592, 7.439], [5.72, 2.302, 5.168], [7.352, 1.776, 23.467], [0.281, 2.796, 19.799], [2.1, 0.632, 23.887], [0.524, 8.123, 19.692], [3.852, 1.783, 23.467], [5.597, 9.466, 20.215], [10.497, 2.136, 16.481], [2.097, 5.886, 23.895], [0.349, 3.036, 21.888], [9.1, 8.326, 23.836], [4.998, 3.157, 15.319], [0.527, 9.381, 18.154], [3.849, 2.785, 19.807], [5.604, 0.632, 23.89], [7.46, 6.565, 18.513], [2.188, 6.927, 19.964], [8.886, 1.508, 19.952], [7.329, 2.813, 19.682], [5.623, 4.21, 20.264], [0.347, 5.561, 22.08], [3.847, 7.036, 23.465], [2.118, 0.261, 18.375], [9.1, 9.694, 22.358], [5.587, 5.503, 18.706], [7.21, 8.122, 19.746], [3.944, 6.638, 18.199], [8.942, 0.145, 18.354], [5.548, 6.949, 20.142], [9.097, 5.884, 23.898], [0.349, 1.779, 23.468], [5.601, 9.697, 22.362], [6.919, 4.054, 18.002], [5.599, 5.888, 23.894], [2.13, 9.443, 20.207], [9.091, 9.056, 20.021], [2.072, 4.182, 20.214], [7.352, 0.311, 22.07], [5.599, 3.074, 23.842], [9.1, 3.071, 23.85], [2.099, 9.7, 22.358], [2.096, 8.327, 23.83], [0.349, 8.287, 21.878], [7.35, 7.033, 23.467], [0.349, 0.314, 22.072], [9.099, 4.443, 22.375], [7.359, 3.034, 21.889], [5.596, 8.328, 23.836], [3.861, 9.521, 18.228], [3.85, 8.288, 21.878], [9.576, 6.125, 15.825], [2.107, 5.419, 18.48], [0.683, 3.096, 14.748], [0.622, 3.81, 18.071], [5.558, 0.272, 18.616], [7.182, 1.434, 18.023], [7.354, 8.283, 21.88], [3.848, 5.56, 22.082], [2.147, 1.656, 19.868], [3.853, 0.314, 22.074], [5.6, 4.448, 22.372], [2.101, 3.073, 23.842], [5.779, 8.468, 12.35], [9.07, 4.109, 20.024], [7.168, 9.41, 18.171], [0.348, 7.035, 23.464], [9.043, 3.461, 16.537], [3.832, 8.072, 19.722], [9.098, 0.627, 23.888], [0.217, 6.466, 18.547], [7.351, 5.56, 22.081], [2.097, 4.446, 22.371], [3.851, 3.036, 21.885], [0.942, 5.381, 14.929], [7.014, 3.15, 15.884], [4.039, 1.555, 18.055], [6.594, 1.265, 14.502], [6.758, 8.89, 14.954], [9.09, 5.188, 17.847], [1.93, 9.682, 14.262], [1.41, 2.425, 12.092], [4.697, 2.001, 13.338], [3.306, 2.989, 16.407], [8.459, 2.598, 13.415], [0.174, 1.326, 18.406], [9.284, 0.585, 16.412], [2.297, 5.027, 16.464], [3.907, 4.123, 18.308], [6.137, 6.483, 11.68], [2.849, 2.016, 14.296], [1.903, 1.236, 16.6]]}, "structure_after_r2SCAN": {"cell_angstrom": [10.5, 10.5, 29.0], "elements": "O O O O O Si Si O Si Si Si Si O O O O O O Si O O O Si O Si Si O Si Si O O O O O O Si O O O O Si O O O O Si Si Si O O O Si Si Si O O O O O O O Si O O O Si O O Si Si O O Hf Hf O Hf Hf O Hf O O O O O Hf O O O O Hf O O Hf Hf Hf Hf Hf O Hf O O Hf Hf O O O O O O O O Hf O O Hf O Hf O O O O O Hf O O Hf O O O O O Hf O O O O Hf O Hf O O O Hf O Lu Lu O O Rb Lu Rb O Lu Lu O O O O O Lu O O", "tags": "111000101010110100111100010011000101110011101011010100111101110001110000212121122211121111122121111122212111222222222221211111122122211121121222111111111111111111", "positions_angstrom": [[7.473, 0.935, 9.488], [1.381, 7.766, 9.774], [10.171, 8.775, 12.445], [3.056, 2.138, 5.225], [9.836, 2.84, 7.517], [6.588, 8.017, 8.474], [10.02, 7.164, 12.476], [6.633, 6.939, 7.27], [2.863, 8.254, 9.321], [5.746, 5.693, 6.782], [8.466, 3.798, 12.406], [9.728, 3.36, 5.963], [9.096, 9.701, 10.378], [5.36, 1.672, 19.847], [7.892, 8.933, 8.32], [9.284, 3.113, 11.179], [4.562, 0.267, 6.392], [6.863, 2.815, 7.458], [8.396, 5.754, 14.346], [9.374, 4.726, 13.445], [6.494, 1.659, 11.894], [6.514, 7.286, 9.869], [1.737, 2.535, 6.058], [1.404, 1.349, 7.134], [3.181, 6.99, 6.638], [0.905, 6.215, 9.964], [0.522, 5.616, 8.467], [4.098, 9.515, 7.259], [9.402, 10.027, 11.886], [4.0, 10.494, 12.642], [2.936, 9.624, 8.41], [5.341, 8.984, 8.148], [10.031, 4.957, 6.088], [10.354, 0.805, 12.023], [1.696, 6.51, 6.236], [0.065, 2.128, 11.11], [3.651, 8.52, 10.706], [4.202, 6.016, 12.076], [3.284, 7.019, 8.272], [5.412, 4.876, 8.143], [7.368, 1.207, 13.206], [0.501, 1.746, 9.631], [7.217, 4.629, 11.966], [1.871, 3.975, 6.827], [3.815, 3.405, 11.83], [6.883, 3.196, 5.863], [3.143, 4.867, 11.871], [1.719, 3.043, 13.404], [3.531, 8.483, 6.136], [2.228, 4.612, 13.33], [0.426, 2.668, 5.102], [4.672, 9.472, 11.587], [5.512, 3.273, 8.258], [0.095, 1.511, 8.09], [10.129, 6.402, 11.03], [8.462, 6.986, 13.195], [2.025, 5.286, 10.71], [0.733, 6.888, 13.465], [6.562, 4.777, 5.733], [5.264, 10.476, 10.407], [8.148, 10.348, 12.87], [8.434, 10.231, 9.017], [9.449, 0.382, 7.992], [4.343, 6.039, 6.058], [8.344, 2.953, 5.255], [6.157, 1.282, 10.32], [5.537, 2.64, 9.731], [7.029, 5.15, 14.864], [0.892, 5.282, 6.928], [4.426, 1.811, 6.016], [4.299, 2.592, 7.439], [5.72, 2.302, 5.168], [7.093, 1.782, 23.225], [0.047, 2.854, 19.546], [1.84, 0.639, 23.645], [0.263, 8.152, 19.466], [3.592, 1.789, 23.225], [5.338, 9.493, 19.962], [10.272, 2.113, 16.208], [1.837, 5.892, 23.653], [0.09, 3.042, 21.646], [8.84, 8.332, 23.594], [4.821, 3.138, 15.169], [0.211, 9.449, 17.949], [3.606, 2.815, 19.572], [5.345, 0.638, 23.648], [7.212, 6.616, 18.279], [1.945, 6.969, 19.733], [8.619, 1.516, 19.685], [7.082, 2.835, 19.441], [5.374, 4.231, 20.032], [0.088, 5.568, 21.838], [3.588, 7.042, 23.223], [1.862, 0.303, 18.146], [8.841, 9.7, 22.116], [5.346, 5.544, 18.48], [6.955, 8.161, 19.506], [3.722, 6.699, 17.968], [8.739, 0.149, 18.114], [5.301, 6.975, 19.917], [8.838, 5.89, 23.656], [0.089, 1.785, 23.226], [5.342, 9.703, 22.12], [6.703, 4.103, 17.803], [5.34, 5.894, 23.652], [1.865, 9.47, 19.961], [8.834, 9.079, 19.816], [1.828, 4.205, 19.997], [7.093, 0.317, 21.828], [5.34, 3.081, 23.6], [8.841, 3.077, 23.608], [1.839, 9.706, 22.116], [1.837, 8.334, 23.588], [0.089, 8.294, 21.636], [7.091, 7.039, 23.225], [0.089, 0.32, 21.83], [8.84, 4.449, 22.133], [7.1, 3.04, 21.647], [5.336, 8.335, 23.594], [3.599, 9.567, 17.988], [3.591, 8.294, 21.636], [9.33, 6.157, 15.627], [1.866, 5.462, 18.271], [0.596, 3.152, 14.602], [0.419, 3.891, 17.859], [5.311, 0.318, 18.363], [6.904, 1.5, 17.736], [7.095, 8.289, 21.638], [3.589, 5.567, 21.84], [1.892, 1.688, 19.634], [3.594, 0.32, 21.832], [5.34, 4.455, 22.13], [1.842, 3.08, 23.6], [5.746, 8.548, 12.352], [8.822, 4.137, 19.805], [6.938, 9.463, 17.948], [0.088, 7.041, 23.222], [8.859, 3.461, 16.378], [3.589, 8.11, 19.469], [8.839, 0.634, 23.646], [-0.042, 6.517, 18.33], [7.092, 5.566, 21.839], [1.837, 4.453, 22.129], [3.592, 3.042, 21.643], [0.729, 5.373, 14.814], [6.828, 3.032, 15.76], [3.776, 1.598, 17.838], [6.384, 1.116, 14.449], [6.794, 8.801, 14.937], [8.836, 5.228, 17.621], [1.895, 9.549, 14.023], [1.247, 2.809, 11.909], [4.568, 2.005, 13.201], [3.076, 3.028, 16.179], [8.244, 2.544, 13.507], [-0.078, 1.398, 18.151], [9.043, 0.58, 16.16], [2.134, 5.114, 16.296], [3.67, 4.17, 18.103], [6.167, 6.534, 11.716], [2.682, 1.986, 14.085], [1.67, 1.241, 16.377]]}, "run_times": ["melt and quench of 2 cells with the learned potential PET-MAD, 64 runs (162 atoms): 2,003 to 5,338 s each on 4 vCPUs (AMD EPYC, Intel Xeon).", "r²SCAN relaxation, 128 runs (162 atoms): 145 to 901 s each on 16 vCPUs (AMD EPYC, Intel Xeon).", "HSE06 single point, 4 runs (162 atoms): 586 to 920 s each on 16 vCPUs (AMD EPYC, Intel Xeon)."]}